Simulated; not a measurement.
{"formula": "Al2SiO5", "space_group": "Pnnm", "property": "Seebeck coefficient against doping and temperature", "of": {"carriers": "electrons"}, "method": {"name": "Boltzmann equation at a constant relaxation time, on HSE06's bands with spin–orbit coupling, as our own script fitted them to its levels and r²SCAN's", "program": "The DFT code and BoltzTraP2 26.3.1"}, "notes": ["BoltzTraP2 interpolated the bands from 83 k-points that symmetry leaves distinct, and misses further points near the edges by about 4 meV.", "Each mass is that of one parabolic band with as many electrons and the same conductivity or Seebeck coefficient.", "The values without an axis are for grains of all orientations side by side.", "While one sign of carrier conducts, the coefficient depends on how the relaxation time changes with energy, and not on its length. The second set of values has scattering in proportion to the density of states, which in doped crystals missed measurements by more, nearly always falling short, and sometimes had the wrong sign.", "The highest power factor is sought among the dopings of 10¹⁷ to 10²¹ per cm³ that give the coefficient the carriers' own sign, and leave the Fermi level within 0.5 eV of the gap.", "Doping only moves the Fermi level in the static crystal's bands, which is crude at 10²¹ per cm³. Phonon drag and polarons are left out, and whether the crystal can be so doped or so heated isn't calculated.", "The remaining notes are on the crystal's structure and ground state.", "The gap in r²SCAN is typically 20 to 30% too narrow, by our tests."], "caution": "Some of these results are doubtful; see the notes after them.", "values": {"net_doping_per_cm3": [1e+18, 1e+19, 1e+20, 1e+21], "seebeck_coefficient_microvolt_per_K": {"300 K": [-393, -203, -63, null], "600 K": [-482, -287, -116, null], "900 K": [-536, -339, -157, null]}, "seebeck_coefficient_with_scattering_by_density_of_states_microvolt_per_K": {"300 K": [-345, -162, -41, null], "600 K": [-435, -242, -81, null], "900 K": [-487, -291, -115, null]}, "seebeck_coefficient_by_axis_microvolt_per_K": {"a": {"300 K": [-393, -203, -63, null], "600 K": [-482, -287, -116, null], "900 K": [-536, -339, -157, null]}, "b": {"300 K": [-393, -203, -63, null], "600 K": [-482, -287, -115, null], "900 K": [-536, -339, -157, null]}, "c": {"300 K": [-393, -204, -63, null], "600 K": [-483, -288, -116, null], "900 K": [-536, -339, -157, null]}}, "conductivity_over_relaxation_time_1e18_per_ohm_m_s": {"300 K": [0.061, 0.61, 5.9, null], "600 K": [0.06, 0.59, 5.8, null], "900 K": [0.058, 0.58, 5.7, null]}, "conductivity_over_relaxation_time_by_axis_1e18_per_ohm_m_s": {"a": {"300 K": [0.062, 0.62, 6.0, null], "600 K": [0.061, 0.61, 5.9, null], "900 K": [0.06, 0.59, 5.8, null]}, "b": {"300 K": [0.059, 0.58, 5.6, null], "600 K": [0.057, 0.57, 5.5, null], "900 K": [0.056, 0.56, 5.4, null]}, "c": {"300 K": [0.062, 0.61, 6.0, null], "600 K": [0.061, 0.6, 5.9, null], "900 K": [0.059, 0.59, 5.8, null]}}, "fermi_level_above_the_conduction_band_bottom_eV": {"300 K": [-0.05, 0.02, 0.17, null], "600 K": [-0.16, -0.03, 0.15, null], "900 K": [-0.29, -0.1, 0.13, null]}, "conductivity_mass_in_electron_masses": {"300 K": [0.46, 0.46, 0.48, null], "600 K": [0.47, 0.47, 0.49, null], "900 K": [0.48, 0.48, 0.5, null]}, "seebeck_mass_in_electron_masses": {"300 K": [0.46, 0.46, 0.46, null], "600 K": [0.46, 0.46, 0.46, null], "900 K": [0.46, 0.46, 0.47, null]}, "highest_power_factor_over_relaxation_time_1e10_W_per_m_K2_s": {"300 K": 2.8, "600 K": 7.8, "900 K": 14}, "doping_at_that_power_factor_per_cm3": {"300 K": 3e+19, "600 K": 7e+19, "900 K": 1e+20}, "seebeck_coefficient_at_that_power_factor_microvolt_per_K": {"300 K": -129, "600 K": -135, "900 K": -131}, "gap_of_these_bands_eV": 6.83}, "structure": {"cell": {"a": 7.791, "b": 7.897, "c": 5.558}, "sites": [["Al", "4e", 0, 0, 0.2418], ["Al", "4g", 0.1297, 0.3612, 0], ["Si", "4g", 0.2462, 0.7484, 0], ["O", "4g", 0.0773, 0.1371, 0], ["O", "4g", 0.1029, 0.5999, 0], ["O", "4g", 0.4247, 0.6376, 0], ["O", "8h", 0.2298, 0.8666, 0.2396]], "relaxed_in": "r²SCAN", "starting_structure": "a measured one from the Crystallography Open Database"}, "ground_state": {"method": "r²SCAN", "program": "dft", "energy_above_hull_meV_per_atom": 0, "magnetic_order": "none"}, "notes_on_the_results": {"notes": ["The bands are r²SCAN's, corrected by a fit to HSE06's own levels at 38 k-points. Near the edges the fit misses a point that is left out of it by about 3 meV, on average.", "The bands have a gap of 6.83 eV, against a gap of 5.67 eV in r²SCAN with spin–orbit coupling.", "Within 0.3 eV of their bottom, the conduction bands have minima at Γ (one valley).", "A null Seebeck coefficient at one doping is where the Fermi level would lie over 0.5 eV beyond the gap, which wasn't calculated."], "on_the_method": {"known_error": "In our only tests with gaps over 1 eV in r²SCAN, on three oxides and TiCoSb, whose gaps reach 2.2 eV, it fell short of all 14 measured coefficients, typically by a third."}}, "run_times": {"this_property": ["r²SCAN+SOC single point with band energies, 4 runs (32 atoms, 24 k-points): from 19 s (bands at 8 k-points) to 45 s (bands at 52 k-points) on 16 vCPUs (AMD EPYC), summing to 2.4 min.", "Gaussian-process model of a hybrid's correction to the bands, 3 runs: 1 to 2 s each on 4 vCPUs (AMD EPYC), summing to 4 s.", "HSE06+SOC single point with band energies, 5 runs (32 atoms, 3×3×3 k-mesh, bands at 6 k-points, light settings): 1.8 to 2.0 min each on 32 vCPUs (AMD EPYC), summing to 9.6 min.", "BoltzTraP2, band interpolation and Boltzmann transport (32 atoms, 12 bands, 83 irreducible k-points): 4 s on 4 vCPUs (AMD EPYC).", "BoltzTraP2, band interpolation and search for valleys (32 atoms, 12 bands, 83 irreducible k-points): 2 s on 4 vCPUs (AMD EPYC).", "Together these used 5.8 vCPU-hours."]}}